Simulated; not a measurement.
{"material": "amorphous In₁₀Ge₅S₈₅", "nominal_atomic_percent": {"Ge": 5.0, "In": 10.0, "S": 85.0}, "how_its_cells_were_made": "A learned potential (a NEP) cooled 6 melts of about 100 atoms (starting temperature 1200 K) at 0.7 K/ps, under 0.3 GPa, and another, PET-MAD, annealed them. VASP, in r²SCAN+rVV10 without spin, then relaxed each glass's atoms and volume at 0 K. The melts were cooled under a load, which was chosen to bring six trial glasses near their measured densities. So fast a quench leaves more disorder than a real glass has, and the composition may really crystallise or unmix.", "cell": "Number 6 of 6. One cell's values scatter about the glass's.", "atoms_in_the_cell": {"Ge": 5, "In": 10, "S": 85}, "structure": {"method": "A learned potential's quench, last relaxed in r²SCAN+rVV10 by our DFT code.", "cubic_cell_side_angstrom": 13.937, "positions_angstrom": {"Ge": [[11.22, 8.64, 13.07], [11.18, 11.83, 0.38], [11.92, 3.43, 0.57], [2.97, 11.83, 7.91], [0.35, 2.08, 12.35]], "In": [[1.11, 13.83, 5.61], [12.93, 2.74, 3.96], [0.71, 4.51, 9.78], [13.7, 9.26, 4.03], [1.7, 1.03, 9.13], [13.4, 11.84, 8.3], [12.83, 6.92, 1.39], [1.74, 3.76, 5.69], [2.01, 1.64, 2.82], [10.11, 9.07, 2.36]], "S": [[9.88, 13.45, 1.25], [11.09, 3.61, 2.59], [12.79, 12.5, 12.87], [11.74, 8.82, 7.06], [8.92, 7.69, 10.93], [4.33, 5.11, 2.07], [4.54, 4.23, 3.9], [2.91, 1.54, 5.2], [9.73, 8.96, 7.18], [12.76, 10.99, 11.48], [3.86, 7.68, 8.81], [7.27, 13.65, 7.02], [12.5, 10.55, 6.18], [4.53, 8.85, 7.23], [10.96, 7.7, 11.05], [6.76, 9.68, 0.89], [8.87, 0.32, 13.56], [8.93, 8.7, 5.29], [13.3, 8.8, 13.72], [4.93, 10.69, 8.01], [6.86, 5.58, 12.78], [13.3, 3.63, 6.21], [1.22, 8.75, 7.3], [0.4, 7.87, 9.04], [10.49, 1.18, 4.81], [2.16, 11.61, 5.85], [1.52, 11.05, 9.41], [5.66, 0.23, 5.85], [12.99, 3.07, 10.86], [13.68, 0.3, 7.66], [11.55, 11.53, 9.9], [6.41, 13.75, 2.67], [10.21, 7.28, 0.6], [9.43, 2.38, 6.14], [3.76, 13.79, 8.49], [5.67, 2.61, 9.65], [13.81, 0.34, 3.5], [6.99, 6.12, 5.18], [8.74, 1.74, 10.57], [13.15, 5.08, 13.76], [6.39, 1.21, 4.19], [4.3, 8.4, 12.73], [1.13, 10.87, 2.73], [10.8, 13.25, 5.6], [1.38, 0.36, 11.49], [1.97, 3.37, 13.5], [2.8, 9.74, 12.27], [11.65, 11.03, 2.41], [2.66, 8.18, 1.68], [6.82, 6.23, 7.23], [3.23, 11.43, 13.34], [10.58, 2.47, 7.84], [10.17, 3.36, 13.09], [8.69, 2.3, 0.1], [5.95, 6.41, 1.8], [7.72, 4.56, 7.99], [3.65, 5.36, 5.37], [13.13, 1.52, 0.25], [9.86, 10.43, 13.2], [1.07, 3.88, 3.01], [7.67, 9.73, 2.68], [8.94, 6.69, 4.81], [1.22, 7.18, 2.69], [7.97, 11.81, 6.49], [4.48, 12.63, 12.25], [6.96, 11.71, 0.31], [6.37, 11.71, 12.32], [2.35, 3.32, 8.42], [3.54, 0.7, 1.16], [4.45, 13.21, 2.33], [2.93, 9.93, 2.76], [9.98, 0.96, 9.12], [11.86, 7.61, 3.64], [13.42, 6.23, 8.39], [9.23, 12.11, 4.88], [6.83, 1.02, 10.29], [2.12, 5.83, 11.42], [3.81, 4.82, 11.22], [6.31, 3.05, 7.77], [8.35, 5.71, 11.45], [0.9, 7.58, 5.78], [3.7, 3.14, 12.57], [5.74, 8.71, 11.29], [5.52, 7.2, 9.91], [7.45, 5.39, 0.91]]}}, "density": {"method": "The volume that VASP's r²SCAN+rVV10 gave after the learned potential's quench.", "known_error": "It was about 4% under the measured density in 32 chalcogenide glasses and films.", "g_per_cm3": 2.6}, "thermal_conductivity": {"method": "Calculated by the harmonic theory of Allen and Feldman, in r²SCAN+rVV10 without spin, by our plane-wave PAW DFT code. That relaxed the cell's atoms again at its volume, to 0.003 eV/Å, and found its force constants by perturbation theory, at 300 eV and Γ. They were interpolated to 4×4×4 wavevectors. The long-ranged forces of the Born charges are left out in this cell, where the filled and empty levels at that k-point, which may be a defect's, lie within 0.5 eV, and the levels there are smeared by 0.05 eV. A mode's diffusivity sums its couplings to the others by the heat flux, and we gave that sum's delta function a Gaussian's standard deviation of 0.61 meV, which is four spacings of the lower half of the modes. The modes have Bose–Einstein statistics, and the structure is frozen at every temperature. Anharmonicity, the long free paths of sound waves, any electrons' heat and a film's interfaces are left out.", "known_error": "It usually reads low, and it failed its check on changes. For about 35 chalcogenide glasses and films at room temperature, it gave a median of about 0.75 of the measured value, and 0.6 to 1.15 for eight in ten. Most bulk selenides read about 0.7, as did Ge₂Sb₂Te₅, the best-measured film, while one laboratory's films and two Te-rich glasses mostly read high. It followed the changes among bulk Ge–Ga–Se glasses, but among like tellurides it did worse than assuming none. Other temperatures are unchecked, and many such glasses soften or crystallise below 600 K.", "cautions": ["Some of these results are doubtful; see the notes after them."], "at_300_k_w_per_m_k": 0.159, "along_x_y_and_z_at_300_k_w_per_m_k": [0.148, 0.165, 0.165], "by_temperature_w_per_m_k": {"100 K": 0.141, "150 K": 0.151, "200 K": 0.155, "250 K": 0.158, "300 K": 0.159, "400 K": 0.161, "500 K": 0.161, "600 K": 0.162}, "notes_on_the_results": {"cautions": ["In this cell, some interpolated modes away from Γ are imaginary, and are left out."]}}, "run_times": ["r²SCAN+rVV10 relaxation, perturbation theory and Allen–Feldman sums in our DFT code (100 atoms): 397 s on 16 vCPUs (AMD EPYC)."]}